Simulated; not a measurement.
{"formula": "Cs2PbO3", "space_group": "Cmcm", "property": "infrared spectrum", "method": {"name": "r²SCAN, from the harmonic vibrations at Γ and the Born charges", "program": "dft", "known_error": "In our tests of r²SCAN on 200 measured infrared and Raman lines of 41 crystals, half of the frequencies were within 1.6% and nine in ten within 7%, soft ones worst, but no intensity was compared with a measurement."}, "notes": ["By symmetry, the optical modes are 5Ag + 6B1g + 3B2g + 4B3g, seen in Raman spectra alone; 4B1u + 5B2u + 4B3u, seen in infrared spectra alone; and 2Au, seen in neither.", "Only a few kinds of bond are examined in naming a mode's motion, so it may also stretch others.", "The lines are at their harmonic, transverse frequencies. Stability away from Γ wasn't calculated. Intensities are areas, averaged over directions and for a mole of the formula as it's written. A relative one has the largest as 100, and is null where symmetry forbids the line. Brackets give the direction of the field that is absorbed. Only the main shares of the kinetic energy are given.", "The values leave out spin–orbit coupling.", "The remaining notes are on the crystal's structure and ground state.", "The gap in r²SCAN is typically 20 to 30% too narrow, by our tests."], "caution": "Some of these results are doubtful; see the notes after them.", "structure": {"cell": {"a": 11.381, "b": 7.843, "c": 6.087}, "sites": [["Cs", "8g", 0.1627, 0.1459, 0.25], ["Pb", "4c", 0, 0.5889, 0.25], ["O", "4c", 0, 0.849, 0.25], ["O", "8e", 0.3757, 0, 0]], "relaxed_in": "r²SCAN", "starting_structure": "a calculated one from the Materials Project"}, "values": {"infrared_active_lines": 13, "strongest_line_cm-1": 364, "its_intensity_km_per_mol": 794, "total_intensity_km_per_mol": 2727, "highest_polar_longitudinal_frequency_cm-1": 602, "lines": [{"frequency_cm-1": 15, "symmetry": "B1u (∥ c)", "relative_intensity": 14, "raman_active": false, "kinetic_energy": "O 49%, Cs 32%, Pb 19%"}, {"frequency_cm-1": 47, "symmetry": "B1g", "relative_intensity": null, "raman_active": true, "kinetic_energy": "Cs 75%"}, {"frequency_cm-1": 48, "symmetry": "B2g", "relative_intensity": null, "raman_active": true, "kinetic_energy": "Cs 97%"}, {"frequency_cm-1": 63, "symmetry": "Au", "relative_intensity": null, "raman_active": false, "kinetic_energy": "Cs 100%"}, {"frequency_cm-1": 68, "symmetry": "B3u (∥ a)", "relative_intensity": 3, "raman_active": false, "kinetic_energy": "Cs 77%, Pb 18%"}, {"frequency_cm-1": 68, "symmetry": "B1g", "relative_intensity": null, "raman_active": true, "kinetic_energy": "Cs 100%"}, {"frequency_cm-1": 71, "symmetry": "Ag", "relative_intensity": null, "raman_active": true, "kinetic_energy": "Cs 97%"}, {"frequency_cm-1": 73, "symmetry": "B2u (∥ b)", "relative_intensity": 4, "raman_active": false, "kinetic_energy": "Cs 73%, Pb 22%"}, {"frequency_cm-1": 75, "symmetry": "B1g", "relative_intensity": null, "raman_active": true, "kinetic_energy": "O 42%, Pb 34%, Cs 25%"}, {"frequency_cm-1": 76, "symmetry": "B3g", "relative_intensity": null, "raman_active": true, "kinetic_energy": "Cs 93%"}, {"frequency_cm-1": 77, "symmetry": "B1u (∥ c)", "relative_intensity": 3, "raman_active": false, "kinetic_energy": "O 57%, Pb 26%, Cs 17%"}, {"frequency_cm-1": 89, "symmetry": "B3u (∥ a)", "relative_intensity": 8, "raman_active": false, "kinetic_energy": "Cs 71%, Pb 19%"}, {"frequency_cm-1": 93, "symmetry": "Ag", "relative_intensity": null, "raman_active": true, "kinetic_energy": "Cs 97%"}, {"frequency_cm-1": 93, "symmetry": "B2u (∥ b)", "relative_intensity": 5, "raman_active": false, "kinetic_energy": "Cs 76%, Pb 19%"}, {"frequency_cm-1": 100, "symmetry": "B2g", "relative_intensity": null, "raman_active": true, "kinetic_energy": "O 98%"}, {"frequency_cm-1": 115, "symmetry": "B1g", "relative_intensity": null, "raman_active": true, "kinetic_energy": "O 50%, Pb 49%"}, {"frequency_cm-1": 120, "symmetry": "Ag", "relative_intensity": null, "raman_active": true, "kinetic_energy": "Pb 87%"}, {"frequency_cm-1": 131, "symmetry": "B3g", "relative_intensity": null, "raman_active": true, "kinetic_energy": "O 73%, Pb 22%"}, {"frequency_cm-1": 160, "symmetry": "B3u (∥ a)", "relative_intensity": 10, "raman_active": false, "kinetic_energy": "O 91%"}, {"frequency_cm-1": 190, "symmetry": "B1u (∥ c)", "relative_intensity": 38, "raman_active": false, "kinetic_energy": "O 92%"}, {"frequency_cm-1": 193, "symmetry": "B3g", "relative_intensity": null, "raman_active": true, "kinetic_energy": "Pb 75%, O 22%"}, {"frequency_cm-1": 208, "symmetry": "B1g", "relative_intensity": null, "raman_active": true, "kinetic_energy": "O 100%"}, {"frequency_cm-1": 252, "symmetry": "B2u (∥ b)", "relative_intensity": 33, "raman_active": false, "kinetic_energy": "O 89%"}, {"frequency_cm-1": 290, "symmetry": "B2g", "relative_intensity": null, "raman_active": true, "kinetic_energy": "O 100%", "motion": "stretches Pb–O"}, {"frequency_cm-1": 345, "symmetry": "Au", "relative_intensity": null, "raman_active": false, "kinetic_energy": "O 100%", "motion": "stretches Pb–O"}, {"frequency_cm-1": 364, "symmetry": "B1u (∥ c)", "relative_intensity": 100, "raman_active": false, "kinetic_energy": "O 93%", "motion": "stretches Pb–O"}, {"frequency_cm-1": 404, "symmetry": "B3u (∥ a)", "relative_intensity": 58, "raman_active": false, "kinetic_energy": "O 86%", "motion": "stretches Pb–O"}, {"frequency_cm-1": 450, "symmetry": "B1g", "relative_intensity": null, "raman_active": true, "kinetic_energy": "O 97%", "motion": "stretches Pb–O"}, {"frequency_cm-1": 459, "symmetry": "B3g", "relative_intensity": null, "raman_active": true, "kinetic_energy": "O 97%", "motion": "stretches Pb–O"}, {"frequency_cm-1": 483, "symmetry": "Ag", "relative_intensity": null, "raman_active": true, "kinetic_energy": "O 99%", "motion": "stretches Pb–O"}, {"frequency_cm-1": 497, "symmetry": "B2u (∥ b)", "relative_intensity": 31, "raman_active": false, "kinetic_energy": "O 96%", "motion": "stretches Pb–O"}, {"frequency_cm-1": 563, "symmetry": "B2u (∥ b)", "relative_intensity": 38, "raman_active": false, "kinetic_energy": "O 96%", "motion": "stretches Pb–O"}, {"frequency_cm-1": 583, "symmetry": "Ag", "relative_intensity": null, "raman_active": true, "kinetic_energy": "O 95%", "motion": "stretches Pb–O"}]}, "ground_state": {"method": "r²SCAN", "program": "dft", "energy_above_hull_meV_per_atom": 0, "magnetic_order": "none"}, "notes_on_the_results": {"notes": ["The Born charges, as means over directions and each element's atoms, are 1.37 for Cs, 3.40 for Pb and −2.05 for O. A line's dipole needn't follow from the mean Born charges, since their principal values run from 2.44 to 4.71 for Pb and from −2.85 to −1.50 for O.", "The polar mode at 15 cm⁻¹ is so soft that a small error in the forces would move it far.", "The lowest vibration at Γ, at 15 cm⁻¹, is too near zero to tell whether the crystal would distort."]}, "run_times": {"this_property": ["r²SCAN DFPT Γ-point phonons, permittivity and Born charges with their ground state (12 atoms, 72 k-points, further k-points of its own for the field's response): 35 s on 16 vCPUs (AMD EPYC)."]}}